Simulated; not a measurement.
{"series": "The resistance of the Σ25 (710)[001] symmetric tilt boundary in cubic conductors", "what_changes": "the conductor, and with it any crystal structure and the boundary's lowest form, such as which element lies on its plane", "about": "These values are gathered from the members' own records, and the series may have further members that aren't given here. A pair of members is compared in the methods that have both. The methods disagree on it if two put it in opposite orders, each by more than any stated margin, and it's otherwise too close to tell if one is within that margin. Signs are counted likewise. A percentage is null where the mean size is within the margin. Agreement between methods doesn't show that they're right.", "quantities": [{"quantity": "the specific resistance at 300 K, in fΩ m²", "methods_and_checks": [{"for": ["Cu (fcc)", "Al (fcc)", "Mo (bcc)", "Rh (fcc)"], "about": "Landauer transmission from plane-wave DFT, in r²SCAN, PBEsol and LAK (the meta-GGA of Lebeda, Aschebrock and Kümmel), across one flat, ordered boundary that r²SCAN relaxed from potentials' proposals. The resistance leaves out the perfect crystals' ballistic one. This method missed its lab check. As a share of what measured polycrystals show for each boundary crossed, which is itself uncertain by up to twofold, the median resistance of clean coincidence boundaries was about 90% in Al, 20% in Cu and 20% in Ni. Against less certain measurements it was about 50% in Au and 80% in Mo. Aluminium's coherent twin resisted 9 times as much as in its one measurement, in each of two programs. Earlier studies by this method missed too, as real boundaries in bulk metals resisted more than the calculated ones."}, {"for": ["Ir (fcc)", "Ta (bcc)", "W (bcc)"], "about": "Landauer transmission from plane-wave DFT, in r²SCAN, PBEsol, LAK (the meta-GGA of Lebeda, Aschebrock and Kümmel) and PBEsol+SOC (with spin–orbit coupling), across one flat, ordered boundary that r²SCAN relaxed from potentials' proposals. The resistance leaves out the perfect crystals' ballistic one. This method missed its lab check. As a share of what measured polycrystals show for each boundary crossed, which is itself uncertain by up to twofold, the median resistance of clean coincidence boundaries was about 90% in Al, 20% in Cu and 20% in Ni. Against less certain measurements it was about 50% in Au and 80% in Mo. Aluminium's coherent twin resisted 9 times as much as in its one measurement, in each of two programs. Earlier studies by this method missed too, as real boundaries in bulk metals resisted more than the calculated ones."}, {"for": ["TiN (rock salt)"], "about": "Landauer transmission from plane-wave DFT, in r²SCAN, PBEsol and LAK (the meta-GGA of Lebeda, Aschebrock and Kümmel), across one flat, ordered boundary that r²SCAN relaxed from potentials' proposals. The resistance leaves out the perfect crystals' ballistic one. We found no usable measurement of the resistance of a boundary or fault in such a compound. On elemental metals' clean boundaries this method missed its lab check, as in earlier studies, since real polycrystals resisted up to several times as much."}, {"for": ["V (bcc)"], "about": "The resistance leaves out the perfect crystals' ballistic one. This method missed its lab check. As a share of what measured polycrystals show for each boundary crossed, which is itself uncertain by up to twofold, the median resistance of clean coincidence boundaries was about 90% in Al, 20% in Cu and 20% in Ni. Against less certain measurements it was about 50% in Au and 80% in Mo. Aluminium's coherent twin resisted 9 times as much as in its one measurement, in each of two programs. Earlier studies by this method missed too, as real boundaries in bulk metals resisted more than the calculated ones."}], "members": [{"member": "Cu (fcc)", "note": "Few or none of the search's random starts led straight to this form, so a lower one may well exist.", "r²SCAN": 0.0834, "PBEsol": 0.0826, "LAK": 0.0864}, {"member": "Al (fcc)", "r²SCAN": 0.279, "PBEsol": 0.255, "LAK": 0.285}, {"member": "Ir (fcc)", "note": "In the transmission's longer slab r²SCAN leaves a force of 0.12 eV/Å on a relaxed atom.", "r²SCAN": 0.433, "PBEsol": 0.428, "LAK": 0.451, "PBEsol+SOC": 0.461}, {"member": "Mo (bcc)", "r²SCAN": 0.46, "PBEsol": 0.44, "LAK": 0.487}, {"member": "Rh (fcc)", "r²SCAN": 0.262, "PBEsol": 0.269, "LAK": 0.254}, {"member": "Ta (bcc)", "r²SCAN": 0.461, "PBEsol": 0.429, "LAK": 0.49, "PBEsol+SOC": 0.436}, {"member": "TiN (rock salt)", "note": "In the transmission's longer slab r²SCAN leaves a force of 0.24 eV/Å on a relaxed atom.", "r²SCAN": 1.64, "PBEsol": 1.6, "LAK": 1.63}, {"member": "V (bcc)"}, {"member": "W (bcc)", "r²SCAN": 0.691, "PBEsol": 0.637, "LAK": 0.785, "PBEsol+SOC": 0.802}]}]}